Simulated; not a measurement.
{"film": "organosilicate glass (SiCOH) with CH₂ as a quarter of its bridges", "guest": "Os", "charge": "0", "method": "Plane-wave PAW DFT in our DFT code, at Γ, in fixed periodic cells with one added atom of the guest. Many starts were proposed by a learned potential, and r²SCAN found every structure here, with a cutoff of 330 eV, coarse grids and a held total spin. Energies are single points at those structures, with a free spin and the program's search for lower electronic states, in r²SCAN, r²SCAN+rVV10 and PBEsol at 570 eV, and in HSE06 and DD-PBE0 at 510 eV. (The cutoffs are smooth, and the program's warnings quote their upper ends, 10% higher.) Another method may prefer another site, spin or path than r²SCAN's. DD-PBE0 is PBE0 with 1/ε∞ of exact exchange, here 0.44. A full shell with a wide gap was tested for a magnetic state only in r²SCAN. There is no spin–orbit coupling, and no thermal or zero-point term. A cell's highest filled and lowest empty Kohn–Sham levels are given where they lie at the guest, shifted for its images, which can put them outside the gap.", "cells": "The film is modelled by 5 periodic cells, with no surface, which were chosen from 12 for a low energy and a wide gap. Each was built from chosen groups, with no dangling bond, by Wooten, Winer and Weaire's bond switching on our own rough springs, at a chosen 1.75 g/cm³, so its chemistry is assumed, and a deposited film has more defects. The learned potential PET-MAD-S 1.6 then relaxed each, with or without a brief anneal, and kept whichever of 50 or more local disturbances lowered it, and r²SCAN+rVV10 relaxed it to zero stress. This record uses 3 of them.", "check_against_measurements": "This film and charge haven't been checked. In the method's main check, which it missed, singly charged ions' barriers in SiO₂ and As₂Se₃ were about a quarter too low. Six looser comparisons were from 56% too low to 31% too high, and four disputed or doubtful measurements were missed by factors of 2 to 9.", "known_errors": "Cells' barriers scatter by a median 21% of their mean. A missed chain leaves a barrier too high, and a missed site too low. Searched twice as hard from another seed, 11 barriers under 2.8 eV moved by a mean of 7% (37% at worst). Higher ones are usually too high: 11 moved by a mean of 12% (39% at worst), mostly downwards. The RPA, at r²SCAN's structures, differed from 113 full shells' barriers by a mean of 4%, and VASP's r²SCAN from 14 barriers by 1%. In cells four times as large, 9 barriers at charge +1 moved by a mean of 1.4%, and 3 other saddles weren't found again. Real films have rarer and deeper traps, and other defects, than a few small cells do.", "film_alone": {"atoms_in_a_cell": {"Si": 32, "C": 16, "O": 48, "H": 32}, "density_g_per_cm3": 1.85, "r²SCAN_permittivity_at_Γ_as_a_median_of_three_cells": {"static": 3.51, "optical": 2.25}, "gap_at_Γ_eV": {"r²SCAN": 5.6, "r²SCAN+rVV10": 5.43, "PBEsol": 5.04, "HSE06": 6.34, "DD-PBE0": 8.67}}, "definitions": "A cell's barrier is the highest top on the lowest chain of hops found that takes the guest from its lowest site to a site at least 10 Å away, and counts from the lowest site. The search, in r²SCAN, pulled the guest from the low sites in many directions, ran elastic bands between some of them, converged the saddles that mattered, and relaxed to both sides of each. The other methods were run only at the first site and r²SCAN's one or two highest tops, so they can miss their own highest. It's that atom's own barrier, with no field and no other defect. The charge is the whole cell's, and the barrier has no correction for its images. The film's strain energy is that of its atoms as they stand, with the guest taken away, over the untouched film. Its lasting change compares the last site with the first, each emptied and relaxed. Two of the film's atoms count as bonded up to 0.33 Å over their covalent radii's sum, unless both are Si, Ge, B or P and they share two or more N, O or C neighbours. A bond is listed as broken or made only if their distance also changes by over 0.5 Å, and a metal's contacts with metals, Si or Ge aren't listed.", "this_charge's_mean_energy_over_the_stablest_at_mid-gap_eV": {"r²SCAN": 0.0, "HSE06": 0.0}, "mean_barrier_eV": {"r²SCAN+rVV10": 4.43, "PBEsol": 4.16, "HSE06": 4.31, "DD-PBE0": 4.38}, "methods_spread_percent_of_r²SCAN's": 6, "methods_agree_on_the_cells'_order": false, "rates": {"about": "log₁₀ of the rate a second of such a move, from each method's mean barrier, with an assumed prefactor of 10¹³ a second, no field, and the film and the charge unchanged. An error of 0.2 eV is 1.5 powers of ten at 400 °C.", "100 °C": {"r²SCAN": -47.0, "r²SCAN+rVV10": -46.8, "PBEsol": -43.2, "HSE06": -45.2, "DD-PBE0": -46.2, "r²SCAN's_slowest_and_fastest_cells": [-55.7, -37.1]}, "400 °C": {"r²SCAN": -20.2, "r²SCAN+rVV10": -20.2, "PBEsol": -18.1, "HSE06": -19.3, "DD-PBE0": -19.8, "r²SCAN's_slowest_and_fastest_cells": [-25.1, -14.8]}}, "by_cell": {"cell 1": {"search": "374 pulls (150 of them drawing together atoms of the film that had lost a bond) and 28 bands met 307 sites and 18 converged saddles, in 25,897 force calls, of which the last 7,755 gained little or nothing.", "barrier_eV": {"r²SCAN+rVV10": 4.55, "PBEsol": 4.42, "HSE06": 4.54, "DD-PBE0": 4.9}, "r²SCAN": {"lowest_site": {"film's_bonds_changed": {"broken": {"Si–C": 2}}, "neighbours_Å": "C 1.84, Si 2.25, Si 2.29, O 2.38", "guest's_Bader_charge_e": -0.79, "cell's_moment_μB": 0, "highest_filled_level": {"over_the_film's_valence_edge_eV": 1.99, "share_on_the_guest": 0.71}, "lowest_empty_level": {"over_the_film's_valence_edge_eV": 4.04, "share_on_the_guest": 0.44}, "film's_strain_energy_eV": 7.8, "atoms_within_3.6_Å_of_the_guest_xyz": "C 1.42 -0.72 -0.93; Si 1.05 1.96 0.32; Si -0.64 0.49 -2.14; O -1.52 0.52 1.76; H 1.35 -1.64 -1.52; H 2.43 -0.30 -1.00; O 0.91 0.26 2.78; O 0.22 2.71 1.56; O -0.14 -2.49 1.96; O -1.28 -0.86 -2.83; H 0.18 -3.13 -0.89; O -1.87 1.60 -2.18; Si -0.63 0.49 3.21; C 2.73 1.69 1.10; O 0.50 1.04 -3.20; O 1.15 3.15 -0.83; H 3.39 1.10 0.47"}, "highest_top": {"distance_from_the_lowest_site_Å": 7.0, "film's_bonds_changed_since_then": {"broken": {"Si–C": 2, "C–H": 1}, "made": {"Si–C": 2}}, "neighbours_Å": "H 1.57, C 1.70, H 1.81", "guest's_Bader_charge_e": 0.5, "cell's_moment_μB": 0, "highest_filled_level": {"over_the_film's_valence_edge_eV": 2.82, "share_on_the_guest": 0.68}, "lowest_empty_level": {"over_the_film's_valence_edge_eV": 4.65, "share_on_the_guest": 0.36}, "film's_strain_energy_eV": 11.22, "atoms_within_3.6_Å_of_the_guest_xyz": "H -0.21 1.39 0.71; C -0.80 0.57 -1.39; H 1.69 0.39 0.50; C 1.90 -0.53 1.25; H 1.13 -0.62 2.04; H -1.03 0.99 -2.37; O -0.73 -2.84 -0.23; O 1.63 -2.30 -1.07; H -1.89 2.54 0.23; Si 2.30 -2.16 0.41; H -2.91 -1.25 -1.36; Si 0.28 -3.11 -1.50"}, "hops": [{"top_eV": 4.24, "top_is": "the highest point of a pull or a band, as no saddle converged", "neighbours_at_the_top_Å": "C 1.89, C 2.11, Si 2.26, O 2.65", "next_site_eV": 2.63, "neighbours_there_Å": "C 1.82, C 1.83, Si 2.34, Si 2.42", "guest_moves_Å": 2.9, "film's_largest_move_Å": 2.4}, {"top_eV": 3.32, "neighbours_at_the_top_Å": "C 1.86, C 1.94, O 2.27, Si 2.31", "next_site_eV": 2.18, "neighbours_there_Å": "C 1.81, C 2.03, O 2.12, Si 2.24", "guest_moves_Å": 1.0, "film's_largest_move_Å": 1.9, "lesser_sites_passed": 1}, {"top_eV": 3.61, "neighbours_at_the_top_Å": "C 1.70, H 1.82, C 2.12, Si 2.35, O 2.39", "next_site_eV": 2.94, "neighbours_there_Å": "H 1.67, C 1.68, C 2.18, Si 2.36, O 2.37", "guest_moves_Å": 0.8, "film's_largest_move_Å": 2.1}, {"neighbours_at_the_top_Å": "H 1.58, C 1.68, O 2.15, Si 2.70", "next_site_eV": 3.4, "neighbours_there_Å": "H 1.55, C 1.72, O 1.97, Si 2.33, O 2.53", "guest_moves_Å": 1.4, "film's_largest_move_Å": 2.7}, {"neighbours_at_the_top_Å": "H 1.57, C 1.70, H 1.81", "next_site_eV": 2.65, "neighbours_there_Å": "H 1.60, H 1.60, C 1.69, C 2.15, O 2.36", "guest_moves_Å": 4.7, "film's_largest_move_Å": 6.1, "lesser_sites_passed": 2}, {"top_eV": 4.45, "top_is": "the highest point of a pull or a band, as no saddle converged", "neighbours_at_the_top_Å": "H 1.57, C 1.69, O 2.24", "next_site_eV": 3.92, "neighbours_there_Å": "H 1.59, C 1.68, O 2.31, O 2.44", "guest_moves_Å": 1.9, "film's_largest_move_Å": 2.7, "lesser_sites_passed": 1}], "film's_bonds_changed_at_the_end": {"broken": {"Si–C": 2, "C–H": 2}, "made": {"Si–C": 2, "C–H": 1}}, "lasting_change_in_the_film_eV": 4.82}}, "cell 2": {"search": "5 paths that a learned potential proposed, 197 pulls (59 of them drawing together atoms of the film that had lost a bond) and 14 bands met 219 sites and 23 converged saddles, in 17,141 force calls, of which the last 7,941 gained little or nothing.", "barrier_eV": {"r²SCAN+rVV10": 5.08, "PBEsol": 4.57, "HSE06": 4.66, "DD-PBE0": 4.49}, "r²SCAN": {"lowest_site": {"film's_bonds_changed": {"broken": {"C–H": 3}}, "neighbours_Å": "H 1.57, H 1.60, H 1.60, C 1.84, C 2.12, O 2.62", "guest's_Bader_charge_e": 0.93, "cell's_moment_μB": 0, "highest_filled_level": {"over_the_film's_valence_edge_eV": 1.52, "share_on_the_guest": 0.55}, "lowest_empty_level": {"over_the_film's_valence_edge_eV": 3.92, "share_on_the_guest": 0.38}, "film's_strain_energy_eV": 12.04, "atoms_within_3.6_Å_of_the_guest_xyz": "H 1.02 -0.02 -1.20; H -0.55 0.32 -1.47; H -1.54 -0.34 -0.27; C -0.17 1.67 0.76; C 1.57 -1.13 0.88; O 0.03 -2.46 -0.91; H 2.53 -0.59 0.82; Si 1.57 -2.56 -0.31; Si -1.07 1.70 2.40; Si 0.63 3.17 -0.04; H -2.03 -1.07 -2.29; H 0.72 2.22 -2.28; Si 1.21 -1.53 2.66; O -0.37 -1.46 3.02; O -2.10 0.46 2.61; H 2.27 2.04 -1.48; C 1.45 2.74 -1.66"}, "highest_top": {"distance_from_the_lowest_site_Å": 4.2, "film's_bonds_changed_since_then": {"broken": {"Si–C": 1}, "made": {"C–H": 3}}, "neighbours_Å": "C 2.08, O 2.09, O 2.22, Si 2.42, Si 2.47", "guest's_Bader_charge_e": 0.08, "cell's_moment_μB": 0.0, "guest's_Hirshfeld_moment_μB": 0.01, "highest_filled_level": {"over_the_film's_valence_edge_eV": 2.42, "share_on_the_guest": 0.58}, "lowest_empty_level": {"over_the_film's_valence_edge_eV": 3.79, "share_on_the_guest": 0.64}, "film's_strain_energy_eV": 5.74, "atoms_within_3.6_Å_of_the_guest_xyz": "C -0.23 -1.21 -1.67; O 1.60 -0.68 1.16; O 1.47 1.66 0.06; Si 2.41 0.27 0.07; Si -1.20 -2.00 0.81; H -0.36 1.59 -1.87; H -1.16 -0.85 -2.15; H -0.06 1.25 2.32; Si 1.17 -0.33 -2.42; Si 0.66 -1.11 2.51; H -0.30 -2.30 -1.63; C -0.45 0.36 2.85; O 2.59 -0.30 -1.44; C 0.40 1.38 -2.64; O -2.57 -1.28 1.31; O -0.26 -2.40 2.14; Si -2.24 -0.02 2.33; H 1.15 2.15 -2.53"}, "hops": [{"top_eV": 2.27, "neighbours_at_the_top_Å": "H 1.56, H 1.91, C 2.11, O 2.39, Si 2.59", "next_site_eV": 0.19, "neighbours_there_Å": "H 1.58, C 1.83, C 2.15, Si 2.37", "guest_moves_Å": 1.0, "film's_largest_move_Å": 3.2, "lesser_sites_passed": 2}, {"top_is": "the highest point of a pull or a band, as no saddle converged", "neighbours_at_the_top_Å": "C 2.08, O 2.09, O 2.22, Si 2.42, Si 2.47", "next_site_eV": 1.27, "neighbours_there_Å": "H 1.56, C 2.10, C 2.12, O 2.21, Si 2.23", "guest_moves_Å": 3.2, "film's_largest_move_Å": 3.2, "lesser_sites_passed": 5}, {"top_eV": 3.02, "top_is": "the highest point of a pull or a band, as no saddle converged", "neighbours_at_the_top_Å": "H 1.57, O 2.18, C 2.22, C 2.44, Si 2.58", "next_site_eV": 0.69, "neighbours_there_Å": "H 1.59, C 1.80, Si 2.27, O 2.51", "guest_moves_Å": 1.4, "film's_largest_move_Å": 1.8, "lesser_sites_passed": 1}, {"top_eV": 2.18, "top_is": "the highest point of a pull or a band, as no saddle converged", "neighbours_at_the_top_Å": "O 2.07, C 2.17, Si 2.26", "next_site_eV": 1.01, "neighbours_there_Å": "H 1.58, C 1.82, Si 2.28", "guest_moves_Å": 3.8, "film's_largest_move_Å": 1.9, "lesser_sites_passed": 3}, {"top_eV": 4.33, "top_is": "the highest point of a pull or a band, as no saddle converged", "neighbours_at_the_top_Å": "H 1.59, C 1.88, O 2.26, O 2.46", "next_site_eV": 1.08, "neighbours_there_Å": "H 1.58, C 1.82, Si 2.29, O 2.31", "guest_moves_Å": 1.2, "film's_largest_move_Å": 2.9}, {"top_eV": 4.81, "neighbours_at_the_top_Å": "H 1.55, O 2.12, O 2.26", "next_site_eV": 3.81, "neighbours_there_Å": "H 1.57, H 1.78, C 1.92, O 2.21, Si 2.35", "guest_moves_Å": 4.3, "film's_largest_move_Å": 1.7, "lesser_sites_passed": 4}], "film's_bonds_changed_at_the_end": {"broken": {"Si–C": 1, "C–H": 1}, "made": {"C–H": 3}}, "lasting_change_in_the_film_eV": -0.05}}, "cell 3": {"search": "5 paths that a learned potential proposed, 228 pulls (91 of them drawing together atoms of the film that had lost a bond) and 18 bands met 175 sites and 21 converged saddles, in 13,715 force calls, of which the last 7,566 gained little or nothing.", "barrier_eV": {"r²SCAN": 3.71, "r²SCAN+rVV10": 3.67, "PBEsol": 3.49, "HSE06": 3.74, "DD-PBE0": 3.76}, "r²SCAN": {"lowest_site": {"film's_bonds_changed": {"broken": {"Si–C": 2}}, "neighbours_Å": "C 1.82, O 2.26, Si 2.29, Si 2.33", "guest's_Bader_charge_e": -0.81, "cell's_moment_μB": 0, "highest_filled_level": {"over_the_film's_valence_edge_eV": 2.01, "share_on_the_guest": 0.71}, "lowest_empty_level": {"over_the_film's_valence_edge_eV": 4.34, "share_on_the_guest": 0.41}, "film's_strain_energy_eV": 7.46, "atoms_within_3.6_Å_of_the_guest_xyz": "C -1.74 -0.38 -0.40; O 0.86 0.60 2.00; Si 0.85 -1.92 -0.90; Si 0.23 0.72 -2.21; H -2.46 0.45 -0.50; H -2.21 -1.36 -0.50; O 2.37 -1.52 -1.46; O -0.61 2.12 -2.38; O 3.31 0.39 0.03; C 2.05 1.15 -2.41; O 1.05 -3.21 0.12; O 1.04 -2.06 2.47; Si 1.59 -0.63 2.92; H -1.22 2.47 2.08; Si 3.10 -0.07 -1.53; O -0.18 -0.29 -3.48; Si 1.19 2.23 2.42"}, "highest_top": {"distance_from_the_lowest_site_Å": 5.9, "film's_bonds_changed_since_then": {"broken": {"Si–C": 1, "C–H": 1}, "made": {"Si–C": 2}}, "neighbours_Å": "H 1.64, H 1.80, C 1.97, Si 2.26", "guest's_Bader_charge_e": -0.14, "cell's_moment_μB": 0.0, "guest's_Hirshfeld_moment_μB": 0.1, "highest_filled_level": {"over_the_film's_valence_edge_eV": 1.41, "share_on_the_guest": 0.69}, "lowest_empty_level": {"over_the_film's_valence_edge_eV": 2.84, "share_on_the_guest": 0.49}, "film's_strain_energy_eV": 7.27, "atoms_within_3.6_Å_of_the_guest_xyz": "H 1.35 0.83 -0.42; H 0.06 -1.59 0.83; C -0.87 -1.76 -0.02; Si 1.16 -0.89 -1.72; C 0.71 2.32 -0.25; H -1.86 -1.57 0.44; H -2.12 0.70 1.09; H -0.35 2.60 -0.15; O 1.23 0.38 -2.77; O 2.55 -1.50 -1.10; O 0.69 -2.11 -2.70; C -2.97 1.36 1.34"}, "hops": [{"top_eV": 2.6, "neighbours_at_the_top_Å": "C 1.81, Si 2.31, Si 2.33", "next_site_eV": 0.99, "neighbours_there_Å": "C 1.81, Si 2.26, Si 2.29", "guest_moves_Å": 2.0, "film's_largest_move_Å": 2.5}, {"top_eV": 3.16, "neighbours_at_the_top_Å": "C 1.93, H 2.09, C 2.15, Si 2.22, Si 2.32", "next_site_eV": 1.24, "neighbours_there_Å": "C 1.79, Si 2.30, Si 2.32, O 2.37", "guest_moves_Å": 3.0, "film's_largest_move_Å": 2.7, "lesser_sites_passed": 1}, {"top_eV": 3.71, "neighbours_at_the_top_Å": "H 1.64, H 1.80, C 1.97, Si 2.26", "next_site_eV": 1.21, "neighbours_there_Å": "H 1.57, C 1.81, Si 2.25", "guest_moves_Å": 2.8, "film's_largest_move_Å": 3.1, "lesser_sites_passed": 3}, {"top_eV": 2.18, "neighbours_at_the_top_Å": "C 1.98, Si 2.28, O 2.41", "next_site_eV": 1.01, "neighbours_there_Å": "H 1.57, C 1.82, Si 2.29, O 2.54", "guest_moves_Å": 0.7, "film's_largest_move_Å": 2.8}, {"top_eV": 1.95, "neighbours_at_the_top_Å": "C 1.91, Si 2.24", "next_site_eV": 0.65, "neighbours_there_Å": "C 1.81, Si 2.29, Si 2.33", "guest_moves_Å": 1.4, "film's_largest_move_Å": 3.0}, {"top_eV": 3.51, "neighbours_at_the_top_Å": "O 2.22, C 2.23, Si 2.25, Si 2.30, C 2.32, O 2.55", "next_site_eV": 0.86, "neighbours_there_Å": "H 1.57, C 1.98, C 2.13, Si 2.32", "guest_moves_Å": 3.6, "film's_largest_move_Å": 5.8, "lesser_sites_passed": 2}], "film's_bonds_changed_at_the_end": {"broken": {"Si–C": 1, "C–H": 1}, "made": {"Si–C": 2}}, "lasting_change_in_the_film_eV": 3.4}}}, "doubts": ["Some of these results are doubtful; see the notes after them."], "notes_on_the_results": {"doubts": ["In cell 1 the guest leaves the film damaged, so a lower way probably exists, which may be a collective one.", "The highest top in cell 2 is the highest point of a pull or a band, as no saddle converged, so it's rough.", "In cell 3 the guest leaves the film damaged, so a lower way probably exists, which may be a collective one."]}, "run_times": ["further relaxations at one charge, in r²SCAN at the searches' cutoff, in our DFT code, 3 runs (129 atoms): 124 to 178 s each on one H100.", "a stretch of the search for hops, in r²SCAN at the searches' cutoff, in our DFT code, 6 runs (129 atoms): 566 to 2,751 s each on one H100.", "searches for saddles and their ends with a learned potential, and not DFT, 6 runs (129 atoms): 485 to 944 s each on one shared H100.", "bands that could complete a lower chain, in r²SCAN at the searches' cutoff, in our DFT code, 2 runs (129 atoms): 32 to 142 s each on one H100.", "single points in r²SCAN, with the search for lower states, in our DFT code, 12 runs (128 to 129 atoms): 89 to 2,362 s each on 8 vCPUs (AMD EPYC 9755).", "single points in r²SCAN, then r²SCAN+rVV10, then PBEsol, with the search for lower states, in our DFT code, 8 runs (129 atoms): 266 to 1,053 s each on 8 vCPUs (AMD EPYC 9755).", "single points in HSE06, then DD-PBE0, with the search for lower states, in our DFT code, 8 runs (129 atoms): 36 to 110 s each on one H100.", "relaxations of the film with the guest taken out, in r²SCAN at the searches' cutoff, in our DFT code, 3 runs (128 atoms): 612 to 995 s each on 4 vCPUs (AMD EPYC 9755).", "saddles from proposed paths, in r²SCAN at the searches' cutoff, in our DFT code, 2 runs (129 atoms): 241 to 385 s each on one H100."]}